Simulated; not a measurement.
{"formula": "C10H11NO2", "space_group": "P-1", "property": "effective masses", "method": {"name": "r²SCAN+rVV10 without spin–orbit coupling or phonons, as the bare bands' conductivity masses, averaged over each edge's carriers at 300 K", "program": "The DFT code and BoltzTraP2 26.3.1"}, "notes": ["A carrier's mass is the harmonic mean over directions.", "The distance to the next band is the least at one k-point, among the states within 0.1 eV of the edge.", "Values are capped at 50 mₑ. A heavier mass is only rough, and the interpolation's noise can make it far too light.", "Coordinates of k are in the reciprocal axes of the conventional cell.", "The remaining notes are on the crystal's structure and ground state.", "In a crystal of molecules, the gap in r²SCAN+rVV10 was typically 35 to 45% narrower than by G₀W₀ in our tests."], "values": {"electron_mass_mₑ": 5.2, "electron_masses_by_direction_mₑ": {"at 6° from the normal to the bc plane": 2.0, "along b": 13, "normal to the ab plane": "over 50"}, "electron_density_of_states_mass_mₑ": 6.7, "effective_density_of_conduction_states_at_300_K_per_cm3": 4.3e+20, "conduction_bottom_at": "zone-boundary point k = (0.5, −0.5, 0)", "distance_to_the_next_conduction_band_eV": 0.08, "hole_mass_mₑ": 5.1, "hole_masses_by_direction_mₑ": {"at 17° from [111]": 2.8, "at 23° from [1−10]": 7.0, "at 22° from [110]": 13}, "hole_density_of_states_mass_mₑ": 5.8, "effective_density_of_valence_states_at_300_K_per_cm3": 3.5e+20, "valence_top_at": "zone-boundary point k = (0.5, −0.5, 0.5)", "distance_to_the_next_valence_band_eV": 0.01}, "structure": {"cell": {"a": 5.381, "b": 7.061, "c": 11.262, "alpha": 102.42, "beta": 94.33, "gamma": 99.35}, "sites": [["C", "2i", 0.0133, 0.3134, 0.0738], ["C", "2i", 0.2368, 0.8263, 0.9611], ["C", "2i", 0.2631, 0.5447, 0.2579], ["C", "2i", 0.2671, 0.6003, 0.3849], ["C", "2i", 0.2949, 0.1107, 0.3268], ["C", "2i", 0.3098, 0.2115, 0.5969], ["C", "2i", 0.3168, 0.2617, 0.7234], ["C", "2i", 0.4735, 0.7696, 0.5926], ["C", "2i", 0.4733, 0.6169, 0.2035], ["C", "2i", 0.4794, 0.7204, 0.4579], ["H", "2i", 0.0951, 0.6153, 0.7564], ["H", "2i", 0.1049, 0.5465, 0.4278], ["H", "2i", 0.1231, 0.1667, 0.3502], ["H", "2i", 0.1423, 0.12, 0.5415], ["H", "2i", 0.1571, 0.209, 0.7683], ["H", "2i", 0.2225, 0.963, 0.9321], ["H", "2i", 0.28, 0.8615, 0.0601], ["H", "2i", 0.2704, 0.959, 0.3383], ["H", "2i", 0.3204, 0.1099, 0.2318], ["H", "2i", 0.3909, 0.7644, 0.9191], ["H", "2i", 0.4742, 0.5779, 0.1056], ["O", "2i", 0.1737, 0.3255, 0.0027], ["O", "2i", 0.2799, 0.715, 0.6364], ["N", "2i", 0.0469, 0.4184, 0.1927]], "relaxed_in": "r²SCAN+rVV10", "starting_structure": "a measured one from the Crystallography Open Database"}, "ground_state": {"method": "r²SCAN+rVV10", "program": "dft", "energy_above_hull_meV_per_atom": 146, "magnetic_order": "none"}, "notes_on_the_results": {"notes": ["The conduction band comes within 0.02 eV of its bottom at the zone-boundary point k = (0.5, −0.5, 0.5) too.", "Electrons, whose edge lies at the zone-boundary point k = (0.5, −0.5, 0): 2.04 mₑ at 6° from the normal to the bc plane, 12.7 along b and 130 normal to the ab plane, with a harmonic mean of 5.20. Their band comes within 0.02 eV of that edge at the zone-boundary point k = (0.5, −0.5, 0.5), where the gap counts as direct. Their density-of-states mass, with all bands and valleys, is 6.69 mₑ. At the edge's own wavevector, the next band lies 0.15 eV higher. Among the states within 0.1 eV of the edge, that vertical distance falls to about 0.08 eV.", "The remaining notes are on the crystal's structure and ground state.", "Its volume ends 6% smaller than in the measured structure from which it began. The calculation leaves out thermal and zero-point expansion."], "on_the_method": {"known_error": "We have no test on crystals of molecules or on bands as narrow as its electrons' and holes', whose masses depend strongly on the functional, and whose real carriers often hop as small polarons."}}, "run_times": {"this_property": ["r²SCAN+rVV10 single point with band energies, 6 runs (48 atoms, 24 k-points): from 7 s (bands at 1 k-point) to 44 s (bands at 320 k-points) on 16 vCPUs (Intel Xeon), summing to 2.6 min.", "BoltzTraP2, band interpolation and Boltzmann transport (48 atoms, 5 bands, 445 irreducible k-points): 4 s on 4 vCPUs (AMD EPYC).", "Together these used 42 vCPU-minutes."]}}